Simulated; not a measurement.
{"material": "amorphous Hf₀.₈Sc₀.₂O₁.₃₈N₀.₃₅ on GaN", "family": "amorphous insulators on GaN and silicon carbide", "design": {"channel": "GaN", "host": "Hf", "guest": "Sc", "share": 0.2, "nitrogen": 0.2}, "what": "one cell of amorphous Hf₀.₈Sc₀.₂O₁.₃₈N₀.₃₅", "formula": "Hf32Sc8N14O55", "method": "Quenched from the melt with the learned potential PET-MAD, which also gave the vibrations, and relaxed with its cell in r²SCAN (our DFT code). The gap with vibrations is from one snapshot, so its difference from the gap at rest is noisy. A gap is at Γ. It passes over one filled level for every 20 anions, and up to as many empty ones that are spread over fewer than ten atoms. The optical permittivity is from r²SCAN in VASP.", "check_against_measurements": {"summary": "Barriers for holes were compared with 18 photoemission values from three groups, mostly of simple oxides on GaN. A change of insulator within one group's values was 0.63 eV off, against 1.03 eV for predicting no change, but among the metal oxides alone it was hardly better than predicting no change. Barriers for electrons failed the same check (1.6 eV off, no better than no change), and oxynitrides, the interface's own dipole and the other properties are unchecked.", "properties": {"barrier for holes": {"bar": "missed, with an error in a change of 0.63 eV, where 0.5 was allowed and predicting no change gives 1.03", "least_change_taken_as_resolved": "0.65 eV"}}, "failed": {"barrier for electrons": "an error in a change of 1.63 eV, against a bar of 0.50 and 1.60 for predicting no change"}}, "known_limit": "Against 12 measured cases on GaN and SiC, ten of this method's conduction edges were within about 0.8 eV, as often high as low. MgO's was about 3 eV too low, and that of an oxide of Al and Ti 1.5 eV too high. So a change in the barrier for electrons between insulators was no better than predicting none.", "caveats": ["By our own rule, a cell is partly crystallised if its cations' strongest Bragg peak is over half a perfect crystal's. Glassy ones have 0.15 to 0.4 of it, and some lie between.", "The hybrid's gaps of these glasses can miss those of real films by about 2 eV either way. Silica's is 9.9 eV against a measured 8.9 (Afanas'ev and Stesmans, 2000), and MgO's barriers on GaN are 2.3 eV for holes and 0.1 for electrons, against a measured 1.2 and 2.8 (Supardan and colleagues, 2019)."], "quench_ps": 14.4, "partly_crystallised": false, "density_g_cm3": 7.992, "optical_permittivity_zz": 4.525, "gap_ev": {"r2scan": 3.424, "hse06": 4.325, "dielectric_dependent_pbe0": 4.83, "dielectric_dependent_pbe0_with_vibrations": 4.789}, "cations": {"Hf": {"anions_around": 6.062, "median_bond_angstrom": 2.118}, "Sc": {"anions_around": 5.625, "median_bond_angstrom": 2.098}}, "largest_force_left_ev_angstrom": 0.049, "structure_from_learned_potential": {"lattice_angstrom": [[11.419, 0.0, 0.0], [0.0, 11.419, 0.0], [0.0, 0.0, 11.419]], "sites_fractional": [["Sc", 0.796, 0.706, 0.058], ["O", 0.6835, 0.5325, 0.3473], ["N", 0.9887, 0.922, 0.4521], ["Hf", 0.0069, 0.5187, 0.0714], ["Hf", 0.2402, 0.7564, 0.7122], ["Sc", 0.1813, 0.4666, 0.7774], ["O", 0.0417, 0.4657, 0.2464], ["Hf", 0.0659, 0.8477, 0.0974], ["Hf", 0.2108, 0.5962, 0.2642], ["O", 0.1704, 0.1642, 0.3919], ["Hf", 0.1469, 0.3201, 0.2858], ["N", 0.8993, 0.503, 0.5265], ["O", 0.8069, 0.3115, 0.7414], ["Hf", 0.016, 0.0742, 0.3425], ["Hf", 0.5954, 0.9477, 0.5733], ["Hf", 0.6834, 0.0525, 0.3535], ["Sc", 0.8544, 0.3289, 0.5778], ["O", 0.231, 0.7925, 0.0475], ["Hf", 0.4915, 0.8102, 0.8079], ["O", 0.0788, 0.7324, 0.2369], ["O", 0.2091, 0.6287, 0.8576], ["O", 0.7806, 0.1493, 0.0405], ["O", 0.521, 0.4238, 0.2385], ["Hf", 0.3006, 0.9416, 0.969], ["O", 0.0949, 0.8302, 0.8006], ["O", 0.0189, 0.2075, 0.2128], ["Hf", 0.3343, 0.0937, 0.7249], ["O", 0.6333, 0.6736, 0.1288], ["O", 0.2463, 0.4719, 0.61], ["N", 0.3432, 0.9102, 0.7868], ["N", 0.139, 0.0018, 0.9961], ["O", 0.4858, 0.2668, 0.445], ["O", 0.8855, 0.7513, 0.692], ["O", 0.8599, 0.5711, 0.1498], ["Hf", 0.0358, 0.0143, 0.8405], ["O", 0.5045, 0.7944, 0.5426], ["O", 0.1002, 0.3593, 0.4599], ["N", 0.6877, 0.8658, 0.9864], ["O", 0.2151, 0.3043, 0.1171], ["Hf", 0.3178, 0.6342, 0.9958], ["O", 0.9122, 0.9314, 0.9504], ["O", 0.4488, 0.058, 0.5907], ["N", 0.0214, 0.1839, 0.8849], ["Sc", 0.175, 0.197, 0.9784], ["Hf", 0.6391, 0.3564, 0.3519], ["O", 0.1554, 0.0833, 0.6992], ["N", 0.4094, 0.6761, 0.7347], ["Sc", 0.3553, 0.4057, 0.4888], ["O", 0.8208, 0.6915, 0.8846], ["Hf", 0.7869, 0.8576, 0.8227], ["O", 0.0147, 0.4957, 0.88], ["O", 0.2765, 0.9588, 0.4069], ["Hf", 0.5024, 0.6003, 0.6003], ["O", 0.8097, 0.35, 0.2947], ["O", 0.5055, 0.9961, 0.3888], ["Hf", 0.8619, 0.0175, 0.5617], ["N", 0.6363, 0.8884, 0.7344], ["O", 0.6343, 0.9836, 0.1843], ["O", 0.8493, 0.6899, 0.3911], ["O", 0.485, 0.4245, 0.6164], ["N", 0.4646, 0.2643, 0.0513], ["O", 0.4493, 0.581, 0.4324], ["Hf", 0.5671, 0.2459, 0.6002], ["O", 0.1838, 0.5523, 0.0899], ["O", 0.6677, 0.6184, 0.6242], ["O", 0.2394, 0.3245, 0.8553], ["O", 0.3725, 0.171, 0.2623], ["O", 0.0045, 0.6939, 0.009], ["Hf", 0.7916, 0.9834, 0.0844], ["Hf", 0.3732, 0.3972, 0.1387], ["Hf", 0.1384, 0.8252, 0.3908], ["Hf", 0.4974, 0.1326, 0.1548], ["N", 0.74, 0.9088, 0.4594], ["O", 0.8755, 0.8372, 0.1578], ["Hf", 0.0801, 0.5168, 0.5379], ["Sc", 0.8662, 0.5258, 0.3218], ["O", 0.4462, 0.7685, 0.9758], ["Hf", 0.5549, 0.8373, 0.1059], ["O", 0.3235, 0.1191, 0.9023], ["Hf", 0.1121, 0.2214, 0.5792], ["O", 0.9147, 0.3618, 0.0371], ["O", 0.0892, 0.6215, 0.6817], ["O", 0.0967, 0.9503, 0.246], ["Hf", 0.8573, 0.2429, 0.1628], ["Sc", 0.863, 0.8513, 0.339], ["O", 0.2878, 0.7469, 0.3144], ["Hf", 0.9363, 0.3288, 0.8514], ["O", 0.1192, 0.6345, 0.4227], ["N", 0.2831, 0.4314, 0.3134], ["O", 0.4772, 0.2157, 0.7522], ["O", 0.8861, 0.9878, 0.7316], ["O", 0.3882, 0.4735, 0.9703], ["O", 0.5152, 0.7837, 0.2775], ["O", 0.69, 0.3511, 0.5216], ["Hf", 0.5399, 0.6029, 0.2697], ["O", 0.2958, 0.2192, 0.5707], ["O", 0.6337, 0.2014, 0.259], ["O", 0.384, 0.5933, 0.1678], ["Hf", 0.4061, 0.835, 0.4064], ["Hf", 0.9976, 0.6802, 0.8256], ["Hf", 0.3552, 0.115, 0.4261], ["N", 0.6885, 0.1134, 0.5439], ["N", 0.8455, 0.0569, 0.2667], ["O", 0.2419, 0.7921, 0.5458], ["Sc", 0.4129, 0.3066, 0.8896], ["O", 0.0429, 0.3519, 0.6877], ["N", 0.9532, 0.1645, 0.5153], ["O", 0.4299, 0.9777, 0.0851], ["Hf", 0.8185, 0.6569, 0.5607]]}, "structure_after_r2scan": {"lattice_angstrom": [[11.544, 0.008, 0.184], [0.008, 11.418, 0.119], [0.184, 0.119, 11.272]], "sites_fractional": [["Sc", 0.8005, 0.7088, 0.0629], ["O", 0.6775, 0.5354, 0.3466], ["N", 0.99, 0.9228, 0.4538], ["Hf", 0.0099, 0.5172, 0.0747], ["Hf", 0.2315, 0.7518, 0.7136], ["Sc", 0.1789, 0.4652, 0.782], ["O", 0.0415, 0.4645, 0.2524], ["Hf", 0.0676, 0.8463, 0.0935], ["Hf", 0.2149, 0.6015, 0.2586], ["O", 0.1726, 0.1622, 0.3893], ["Hf", 0.1486, 0.3225, 0.2846], ["N", 0.8956, 0.492, 0.5304], ["O", 0.8114, 0.3052, 0.7463], ["Hf", 0.0237, 0.073, 0.338], ["Hf", 0.5976, 0.9515, 0.5725], ["Hf", 0.6866, 0.0517, 0.3473], ["Sc", 0.8384, 0.3159, 0.5755], ["O", 0.2329, 0.7901, 0.041], ["Hf", 0.4852, 0.8091, 0.7849], ["O", 0.0792, 0.7327, 0.2384], ["O", 0.1941, 0.6294, 0.86], ["O", 0.7864, 0.1535, 0.0391], ["O", 0.5196, 0.4306, 0.2376], ["Hf", 0.3084, 0.9412, 0.9685], ["O", 0.0879, 0.8288, 0.7952], ["O", 0.0199, 0.2136, 0.2149], ["Hf", 0.3331, 0.0969, 0.7261], ["O", 0.6346, 0.6771, 0.1239], ["O", 0.2484, 0.485, 0.6149], ["N", 0.3385, 0.912, 0.7824], ["N", 0.143, 0.999, 0.9928], ["O", 0.484, 0.2618, 0.4367], ["O", 0.8777, 0.7417, 0.6874], ["O", 0.8624, 0.5701, 0.1541], ["Hf", 0.0394, 0.0125, 0.8407], ["O", 0.4865, 0.8088, 0.5775], ["O", 0.1308, 0.3617, 0.4692], ["N", 0.6994, 0.8715, 0.989], ["O", 0.2234, 0.3028, 0.1192], ["Hf", 0.3232, 0.6379, 0.9782], ["O", 0.9215, 0.9271, 0.9548], ["O", 0.4551, 0.0683, 0.5931], ["N", 0.0226, 0.1814, 0.8874], ["Sc", 0.1717, 0.1932, 0.9838], ["Hf", 0.634, 0.36, 0.35], ["O", 0.157, 0.0812, 0.7001], ["N", 0.3946, 0.6638, 0.7532], ["Sc", 0.3297, 0.3871, 0.4926], ["O", 0.8206, 0.6905, 0.8885], ["Hf", 0.7866, 0.8577, 0.8216], ["O", 0.0105, 0.495, 0.8814], ["O", 0.2817, 0.9518, 0.4129], ["Hf", 0.4817, 0.5933, 0.6041], ["O", 0.8079, 0.3511, 0.3021], ["O", 0.5092, 0.9882, 0.3962], ["Hf", 0.8632, 0.0179, 0.5613], ["N", 0.6416, 0.8893, 0.7343], ["O", 0.6387, 0.9863, 0.1828], ["O", 0.8447, 0.6854, 0.402], ["O", 0.4699, 0.4208, 0.6], ["N", 0.473, 0.2733, 0.0494], ["O", 0.4509, 0.6293, 0.4314], ["Hf", 0.5583, 0.2408, 0.5941], ["O", 0.1869, 0.5525, 0.0868], ["O", 0.6452, 0.615, 0.6284], ["O", 0.2355, 0.3204, 0.8574], ["O", 0.3819, 0.1602, 0.2578], ["O", 0.003, 0.6932, 0.0114], ["Hf", 0.8, 0.9857, 0.0829], ["Hf", 0.3767, 0.4045, 0.1359], ["Hf", 0.1416, 0.8223, 0.3914], ["Hf", 0.5085, 0.1364, 0.1465], ["N", 0.7396, 0.9104, 0.4578], ["O", 0.8773, 0.8382, 0.1638], ["Hf", 0.0752, 0.5142, 0.5427], ["Sc", 0.8636, 0.5234, 0.3267], ["O", 0.4512, 0.78, 0.9647], ["Hf", 0.5572, 0.8437, 0.0988], ["O", 0.325, 0.1202, 0.9046], ["Hf", 0.1085, 0.2181, 0.584], ["O", 0.9215, 0.3599, 0.0434], ["O", 0.0844, 0.6226, 0.6795], ["O", 0.1025, 0.9497, 0.2425], ["Hf", 0.8545, 0.2398, 0.1704], ["Sc", 0.868, 0.8463, 0.3453], ["O", 0.288, 0.7528, 0.3076], ["Hf", 0.9365, 0.3257, 0.8557], ["O", 0.1208, 0.6305, 0.4229], ["N", 0.2862, 0.4353, 0.3093], ["O", 0.4733, 0.2197, 0.7518], ["O", 0.8892, 0.9872, 0.7326], ["O", 0.3829, 0.4735, 0.9599], ["O", 0.5153, 0.7908, 0.272], ["O", 0.6787, 0.3544, 0.5232], ["Hf", 0.5394, 0.6094, 0.2637], ["O", 0.2934, 0.2163, 0.5694], ["O", 0.643, 0.2067, 0.2524], ["O", 0.3878, 0.5993, 0.1555], ["Hf", 0.4081, 0.8208, 0.4149], ["Hf", 0.9935, 0.6772, 0.827], ["Hf", 0.3598, 0.1063, 0.4229], ["N", 0.693, 0.1174, 0.5419], ["N", 0.8507, 0.0603, 0.2645], ["O", 0.2437, 0.7795, 0.5433], ["Sc", 0.4086, 0.3058, 0.8902], ["O", 0.0508, 0.3533, 0.6921], ["N", 0.9549, 0.1667, 0.5152], ["O", 0.4404, 0.9853, 0.0749], ["Hf", 0.8047, 0.6417, 0.5696]]}, "run_times": ["r²SCAN and HSE06 on the channel's crystal in our DFT code (4 atoms): 11 s on 16 vCPUs (Intel Xeon).", "melt, quench and vibrations of the glass with PET-MAD, 6 runs (109 atoms): 2,616 to 2,756 s each on 4 vCPUs (AMD EPYC).", "r²SCAN relaxation of the glass in our DFT code, 6 runs (109 atoms): 191 to 831 s each on 16 vCPUs (AMD EPYC, Intel Xeon).", "levels of the glass in our DFT code, once with HSE06 and twice with dielectric-dependent PBE0, 6 runs (109 atoms): 595 to 1,064 s each on 16 vCPUs (AMD EPYC, Intel Xeon).", "melt and quench of the insulator on the channel with PET-MAD, 10 runs (285 atoms): 974 to 1,470 s each on 16 vCPUs (AMD EPYC, Intel Xeon).", "r²SCAN relaxation of the stack in our DFT code, 10 runs (375 atoms): 334 to 789 s each on 16 vCPUs (AMD EPYC, Intel Xeon)."]}